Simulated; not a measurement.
{"formula": "SrSn2", "space_group": "P-3m1", "property": "plasma frequency and Fermi velocity", "method": {"name": "r²SCAN", "program": "The DFT code and BoltzTraP2 26.3.1", "known_error": "In our tests on 28 metals, its plasma frequencies missed the measured ones by 13% in the median and were mostly too high, most of all in the magnets Fe and FeSn, at 1.7 and 2.6 times the measured."}, "notes": ["BoltzTraP2 interpolated the bands from 5541 irreducible k-points. The sums over the Fermi surface are at 300 K, without spin–orbit coupling. The plasma frequency is Drude's, unscreened. All electrons are taken to have one mean free path λ, which isn't calculated. Correlations that make electrons heavier are left out."], "caution": "Some of these results are doubtful; see the notes after them.", "values": {"plasma_frequency_eV": 1.33, "rms_fermi_velocity_1e5_m_per_s": 5.06, "resistivity_times_mean_free_path_1e-16_ohm_m2": 154, "lowest_plasma_frequency_eV": 1.01, "highest_plasma_frequency_eV": 1.47, "resistivity_times_mean_free_path_along_best_axis_1e-16_ohm_m2": 131, "resistivity_times_mean_free_path_along_worst_axis_1e-16_ohm_m2": 239}, "structure": {"cell": {"a": 4.583, "c": 5.461}, "sites": [["Sr", "1a", 0, 0, 0], ["Sn", "2d", "1/3", "2/3", 0.3873]], "relaxed_in": "r²SCAN", "starting_structure": "a calculated one, made by putting other elements into a structure from the Materials Project or the Crystallography Open Database and relaxing it with the learned potential PET-OMat"}, "ground_state": {"method": "r²SCAN", "program": "dft", "energy_above_hull_meV_per_atom": 12, "magnetic_order": "none"}, "notes_on_the_results": {"notes": ["The plasma frequency is 1.47 eV in the ab plane and 1.01 along c, with a root mean square of 1.33. On their own k-mesh, these sums have 0.088 states per eV and atom at the Fermi level.", "The resistivity times λ is 131 × 10⁻¹⁶ Ω m² in the ab plane and 239 along c, with a harmonic mean of 154.", "In this method it has few carriers, whose number rests on a slight overlap of the bands, so these figures are only rough.", "The remaining notes are on the crystal's structure and ground state.", "The crystal lies 12 meV per atom above another structure of this formula, one built by analogy with a form of CaGe₂, in space group P6_3mc."]}, "run_times": {"this_property": ["r²SCAN single point with band energies, 7 runs (3 atoms, 288 k-points): from 7 s to 29 s (both of those: bands at 320 k-points) on 4 vCPUs, summing to 96 s.", "r²SCAN single point with band energies, 3 runs (3 atoms, 288 k-points): from 8 s (bands at 1,676 k-points) to 10 s (bands at 2,771 k-points) on 16 vCPUs (AMD EPYC), summing to 27 s.", "BoltzTraP2, band interpolation and Boltzmann transport, 4 runs (3 atoms, 3 bands): from 7 s (102 irreducible k-points) to 25 s (1,676 irreducible k-points) on 4 vCPUs (AMD EPYC), summing to 48 s.", "BoltzTraP2, band interpolation and Boltzmann transport (3 atoms, 3 bands, 5,541 irreducible k-points): 1.9 min on 32 vCPUs (AMD EPYC).", "Together these used 76 vCPU-minutes."]}}